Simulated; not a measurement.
{"formula": "Y4Mg3Cu", "space_group": "P4/mmm", "property": "optical response and colour of a metal", "method": {"name": "r²SCAN", "program": "dft", "known_error": "In our tests on 21 metals, its reflectance near 633 nm missed the measured one by 4 percentage points in the median, but by 19 to 28 in copper, TiN and AuAl₂, and in an earlier test by 38 in VN."}, "notes": ["The spectrum is that of independent particles, without local fields or spin–orbit coupling. The free electrons' damping isn't calculated, but taken as 0.1 eV. The transitions between bands are smeared by 0.1 eV, and their lifetimes, which would smooth peaks and dips, are left out.", "A reflectance is a flat surface's at normal incidence, and the colour is that of its mirror reflection in daylight. They and ε are means over polarisations. The film is free-standing and has that mean ε, and the sunlight is AM1.5G. The sphere is far smaller than the wavelength, and a value for a range is a mean over photon energy.", "These are the figures of the magnetic order that is given, and can change much with that order. The plasma energy and colour can be far off if the moments are false.", "The lowest plasmon is taken as the first energy at which ε₁ rises through zero with an ε₂ under 2, or under 5 if that zero is sharp. The strongest peak of energy loss can lie far higher. Over 8 eV ε₁ often grazes zero, so the plasmon can be many eV wide, and another zero could have counted. Its energy hasn't been tested against measurement."], "caution": "The crystal's structure or ground state is in some doubt; see the notes after the results.", "structure": {"cell": {"a": 3.639, "c": 15.637}, "sites": [["Y", "2g", 0, 0, 0.1308], ["Y", "2g", 0, 0, 0.3952], ["Mg", "1c", 0.5, 0.5, 0], ["Mg", "2h", 0.5, 0.5, 0.2599], ["Cu", "1d", 0.5, 0.5, 0.5]], "relaxed_in": "r²SCAN", "starting_structure": "a calculated one from the Alexandria database"}, "values": {"unscreened_plasma_energy_of_free_electrons_eV": 3.06, "polarisation_of_plasmon_and_onset": "none, as they are those of the mean ε", "lowest_plasmon_eV": 11.54, "interband_onset_eV": null, "reflectance_percent": {"450 nm": 49, "550 nm": 51, "633 nm": 53, "650 nm": 53}, "permittivity_at_633_nm": {"ε1": -3.1, "ε2": 15}, "interband_ε2": {"0.5 eV": 50, "0.75 eV": 31, "1 eV": 25, "1.25 eV": 21, "1.5 eV": 19, "2 eV": 14, "3 eV": 9.9, "5 eV": 5.9}, "plasmonic_quality_−ε1/ε2_at_633_nm": 0.21, "colour_CIELAB": {"L*": 77, "a*": 2, "b*": 2, "C*": 3}, "sunlight_absorbed_by_an_opaque_piece_percent": 43, "daylight_through_a_10_nm_film_percent": 33, "width_of_hyperbolic_range_eV": 0.0, "absorption_of_a_small_sphere_in_water_um2_per_um3": {"400 to 700 nm": 22, "700 to 1350 nm": 7.2}, "mean_interband_ε2_from_800_to_2500_nm": 27}, "ground_state": {"method": "r²SCAN", "program": "dft", "energy_above_hull_meV_per_atom": 23, "magnetic_order": "antiferromagnetic", "kind_of_order_is_decided_in_this_method": false}, "notes_on_the_results": {"notes": ["The free electrons' plasma energy is 3.06 eV (3.0 across c and 3.1 along c). With the transitions between bands, the lowest plasmon lies at 11.54 eV, where the mean ε₁ rises through zero and ε₂, with the free electrons' part, is 0.28.", "The mean ε₂ of the transitions between bands is already over 1 at 0.3 eV, the lowest energy that is looked at, so no onset is given. A clear window, in which it stays under 1 just above the plasmon, is looked for only where the plasmon lies under 5 eV.", "At 633 nm, depending on the polarisation, it reflects 52% across c and 55% along c, a contrast of 3 points.", "Between 0.5 and 5 eV, a small sphere of it in water absorbs with its most prominent peak at 4.48 eV, where its cross-section for each volume is 84 μm² per μm³ and ε is −2.2 + 4.6i for the polarisation that absorbs most. The sphere's plasmon needs ε₁ near −3.5 and a small ε₂.", "From 4.40 eV to 4.76 eV, ε₁ is negative for one polarisation and positive for another. But to count as hyperbolic it has to be larger in size than ε₂ in both, and no such range is 0.05 eV wide. Within that stretch it comes nearest at 4.64 eV, where ε is −1.2 + 4.4i across c and 0.64 + 6.2i along c.", "The remaining notes are on the crystal's structure and ground state.", "The magnetic order is undecided, since the lowest states are too close to rank with confidence. Only some starts reach its moments, and DFT often gives such a metal moments that the real one lacks, so this one's may not be real."]}, "run_times": {"this_property": ["r²SCAN single point with independent-particle optics (8 atoms, 484 k-points, 242-point k-mesh for the optics, 127 bands, k·p interpolation between the k-points, spin-polarised): 3.7 min on 4 vCPUs (AMD EPYC)."]}}